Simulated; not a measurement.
{"formula": "Fe3Co3Si2", "space_group": "R3m", "property": "magnetic moments under pressure", "method": {"name": "r²SCAN, from cells of slightly less and more volume with the shape and atoms relaxed, at 0 K", "program": "dft", "known_error": "In our tests of r²SCAN on three strongly magnetic metals, the net moment's fall with pressure was within 12% of the measured one in two of them, but three times too small in YFe₂, and in 29 crystals whose d ln m/d ln V was 1 or more, another meta-GGA found no magnetic order in half, and typically differed by a factor of two in the rest."}, "notes": ["The remaining notes are on the crystal's structure and ground state.", "r²SCAN can give a metal moments that are too large, or that the real one lacks, and can choose the wrong order."], "structure": {"cell": {"a": 3.943, "c": 19.337}, "sites": [["Fe", "3a", 0, 0, 0], ["Fe", "3a", 0, 0, 0.1241], ["Fe", "3a", 0, 0, 0.4988], ["Co", "3a", 0, 0, 0.373], ["Co", "3a", 0, 0, 0.6244], ["Co", "3a", 0, 0, 0.8755], ["Si", "3a", 0, 0, 0.2483], ["Si", "3a", 0, 0, 0.7504]], "relaxed_in": "r²SCAN", "starting_structure": "a calculated one from the Materials Project"}, "values": {"log_moment_slope_with_log_volume": 0.28, "hydrostatic_bulk_modulus_GPa": 241}, "ground_state": {"method": "r²SCAN", "program": "dft", "energy_above_hull_meV_per_atom": 0, "magnetic_order": "ferromagnetic"}, "notes_on_the_results": {"notes": ["With 2% less and more volume (steps of 0.02 in ln V), and the shape and atoms relaxed, in the same magnetic order, the pressure changes by +5.03 and −4.59 GPa, which is a bulk modulus of 241 GPa. Each 1% of volume changes a by 0.33% and c by 0.34%.", "The integral of the spin density's size, which is 1.55 μB per atom, changes by −0.56% when squeezed and by +0.57% when stretched, so d ln m/d ln V is 0.28. The net moment doesn't change."]}, "run_times": {"this_property": ["r²SCAN relaxation in a fixed cell, 5 runs (8 atoms, 1,323 k-points, spin-polarised): from 22 s (1 step) to 33 s (3 steps) on 16 vCPUs (AMD EPYC), summing to 2.3 min."]}}